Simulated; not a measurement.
{"formula": "Rb2AgCl3", "space_group": "Pnma", "property": "lattice thermal conductivity", "of": {"temperature_K": 300}, "method": {"name": "the phonons' Boltzmann equation with three-phonon, four-phonon and isotope scattering, and wave-like tunnelling between branches, on forces from r²SCAN+rVV10", "program": "The DFT code, phono3py 4.13 and FourPhonon 1.3, with our own scripts for the force constants", "known_error": "In our tests near 300 K, some in PBEsol, crystals that were too anharmonic for this method or had imaginary modes came out at 0.3 to 4 times the measured value."}, "notes": ["An element's sites are numbered in the order in which the structure lists them.", "Wavevectors q are in the reciprocal axes of the conventional cell.", "The remaining notes are on the crystal's structure and ground state.", "r²SCAN+rVV10 puts Cu's and Ag's filled d levels too high, so such a compound's gap is typically 1 to 2 eV too narrow, and can close."], "caution": "Some of these results are doubtful; see the notes after them.", "values": {"conductivity_W_per_m_K": null}, "structure": {"cell": {"a": 9.065, "b": 4.446, "c": 17.639}, "sites": [["Rb", "4c", 0.0723, 0.25, 0.2122], ["Rb", "4c", 0.2434, 0.25, 0.9584], ["Ag", "4c", 0.1231, 0.25, 0.6328], ["Cl", "4c", 0.0057, 0.25, 0.4023], ["Cl", "4c", 0.1925, 0.25, 0.7752], ["Cl", "4c", 0.3831, 0.25, 0.5732]], "relaxed_in": "r²SCAN+rVV10", "starting_structure": "a measured one from the Crystallography Open Database"}, "ground_state": {"method": "r²SCAN+rVV10", "program": "dft", "energy_above_hull_meV_per_atom": 0, "magnetic_order": "none"}, "notes_on_the_results": {"notes": ["The conductivity isn't settled, since in displacements as large as thermal motion's at 300 K the cubic forces are 37.0% of the harmonic ones, and we trust force constants of the lattice at rest only up to 30%. Its phonons' widths are on average 7.8% of their frequencies. The fitted force constants give no imaginary phonon.", "The solution itself came to 0.56 W/(m K), as a mean over directions. That and the figures below may be far off, and count as no values. In our tests, crystals that were too anharmonic mostly came out at 0.4 to 0.9 times their measured conductivities, but CuI at 4 times. The force constants were fitted to the forces in 58 randomly displaced supercells, with Born charges found by perturbation theory with r²SCAN.", "By direction, the solution came to 0.52 W/(m K) along a, 0.67 along b and 0.48 along c.", "The heat capacity is 1.36 MJ/(m³ K). In displacements as large as classical thermal motion's, the cubic forces are 37% of the harmonic ones. The strongest bonds set that figure, which says little of a loosely held atom. Over all the modes, most of which carry little heat, the phonons' widths are on average 7.8% of their frequencies. Four-phonon collisions make 17% of the scattering of those that carry the heat.", "Half of the heat is carried by phonons below 24 cm⁻¹, and nine tenths below 71, in a spectrum that reaches 220. Half is carried by free paths of over 13 nm, in modes that hold 0.74% of the heat capacity. Half is carried by phonons that are faster than 1.3 km/s, and half by those that live longer than 8.7 ps. These medians follow whichever modes still carry the heat, so more scattering can raise them.", "By frequency, in steps of 10 cm⁻¹ from zero, the shares of the heat are 7, 31, 27, 11, 6, 4, 4, 4 and 3%, with 4% above 90. By branch, counted from the lowest at each wavevector, the first 6 carry 23, 16, 17, 5, 11 and 2%, and the other 66 together 26%.", "These are the 8 modes with the largest shares of the heat on this mesh of 273 wavevectors, each with its number of equivalent wavevectors, its frequency, speed and lifetime, and their joint share: branch 3 at q = (0, 1/13, 0), ×2, 17 cm⁻¹, 2.8 km/s, 28 ps, 4.4%; branch 3 at q = (1/7, 0, 0), ×2, 14 cm⁻¹, 2.7 km/s, 31 ps, 3.8%; branch 5 at q = (1/7, 0, 1/3), ×4, 24 cm⁻¹, 2.7 km/s, 11 ps, 2.9%; branch 1 at q = (1/7, 1/13, 0), ×4, 10 cm⁻¹, 1.3 km/s, 49 ps, 2.6%; branch 5 at q = (0, 1/13, 1/3), ×4, 25 cm⁻¹, 2.7 km/s, 9.8 ps, 2.6%; branch 5 at q = (1/7, 1/13, 1/3), ×8, 29 cm⁻¹, 2.4 km/s, 6.6 ps, 2.3%; branch 1 at q = (0, 0, 1/3), ×2, 10 cm⁻¹, 1.5 km/s, 41 ps, 2.3%; branch 1 at q = (1/7, 1/13, 1/3), ×8, 14 cm⁻¹, 1.5 km/s, 16 ps, 2.1%. The modes nearest Γ also stand for the longer waves that the mesh misses, so their shares, and those of the lowest frequencies, depend on the mesh. The four-phonon rates are sampled at random, so the lifetime and share of a mode that is scattered mostly that way can be far off.", "It would be 16% higher without four-phonon scattering, the same with one isotope of each element, and the same by relaxation times, which treat every collision as resisting the flow. Tunnelling between modes gives 28% of it, or 0.16 W/(m K), which is left out of the shares of the heat above. Our own correction for the longest sound waves, which phono3py's mesh samples poorly, gives 11% of the conductivity. In grains of 100 nm, whose walls scatter every phonon, it is 0.49 W/(m K), or 87% as much. That includes 0.16 W/(m K) of tunnelling, which was calculated again with the walls' scattering added to the modes' widths. Of the heat in those grains, tunnelling aside, half is carried below 26 cm⁻¹ and nine tenths below 76, and the lowest three branches carry 51%. With tunnelling, the conductivity within such a grain is 0.45 W/(m K) along a, 0.59 along b and 0.42 along c. Tunnelling isn't calculated again for the mean values without four-phonon scattering and with one isotope of each element, but is held at 0.16 W/(m K).", "By the fitted force constants, the lowest optical mode at Γ is 26 cm⁻¹, moving the atoms mostly along b, with 49% of its kinetic energy on Ag, 31% on Rb (30% on Rb2) and 20% on Cl (12% on Cl1); and the lowest mode of the waves that double the cell, at q = (0, 0, 1/2), is 15 cm⁻¹, moving the atoms mostly along a, with 44% of its kinetic energy on Rb (22% on Rb1 and 22% on Rb2), 29% on Ag and 27% on Cl. Under 40 cm⁻¹ the fit can be off by tens of cm⁻¹, and can hide a weak instability. A mode can be low because its atoms are heavy, so these shares needn't show which atom is held most loosely.", "At 300 K its phonons are strongly damped. Heat then also shifts their frequencies, which is left out, and can change the value by a third or more.", "A separate calculation of its harmonic spectrum, by frozen waves, found no imaginary mode at its own wavevectors."]}, "run_times": {"this_property": ["Drawing of randomly displaced supercells: 2 s on 4 vCPUs (AMD EPYC).", "r²SCAN+rVV10 single point, 62 runs: from 10 s (72 atoms, 2 k-points) to 34 s (120 atoms, 2 k-points) on 16 vCPUs (AMD EPYC), summing to 19 min.", "r²SCAN DFPT permittivity and Born charges with their ground state (24 atoms, 12 k-points, further k-points of its own for the field's response): 36 s on 16 vCPUs (AMD EPYC).", "phono3py and FourPhonon, phonon Boltzmann transport with three-phonon scattering and randomly sampled four-phonon processes, after a fit of force constants to given forces (24 atoms, 273 three-phonon q-points): 4.9 min on 16 vCPUs (AMD EPYC).", "Together these used 6.7 vCPU-hours."]}}